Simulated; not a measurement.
{"formula": "GeS", "space_group": "P6_3mc", "property": "effective masses", "method": {"name": "r²SCAN+rVV10 without spin–orbit coupling or phonons, as the bare bands' conductivity masses, averaged over each edge's carriers at 300 K", "program": "The DFT code and BoltzTraP2 26.3.1", "known_error": "In our tests against HSE06 with spin–orbit coupling, r²SCAN's mean masses were 8% off for the electrons of 12 semiconductors and 13% off for the holes of nine, which were mostly too light."}, "notes": ["A carrier's mass is the harmonic mean over directions.", "The distance to the next band is the least at one k-point, among the states within 0.1 eV of the edge.", "Coordinates of k are in the reciprocal axes of the conventional cell."], "caution": "The crystal's structure or ground state is in some doubt; see the notes after the results.", "values": {"electron_mass_mₑ": 0.39, "electron_masses_by_direction_mₑ": {"in the ab plane": 0.37, "along c": 0.43}, "electron_density_of_states_mass_mₑ": 1.5, "effective_density_of_conduction_states_at_300_K_per_cm3": 4.6e+19, "conduction_bottom_at": "near k = (0.42, 0, 0)", "distance_to_the_next_conduction_band_eV": 1.23, "hole_mass_mₑ": 0.51, "hole_masses_by_direction_mₑ": {"in the ab plane": 2.1, "along c": 0.2}, "hole_density_of_states_mass_mₑ": 1.4, "effective_density_of_valence_states_at_300_K_per_cm3": 4.3e+19, "valence_top_at": "Γ", "distance_to_the_next_valence_band_eV": 2.03}, "measured": ["Measured on GeS (orthorhombic layered, Pnma): hole mass 2.44 m_e (along c, 77 K, ARPES).", "Measured on GeS (orthorhombic layered, Pnma): hole mass 1.59 m_e (along b, 77 K, ARPES)."], "structure": {"cell": {"a": 3.485, "c": 8.922}, "sites": [["Ge", "2a", 0, 0, 0], ["S", "2b", "1/3", "2/3", 0.1505]], "relaxed_in": "r²SCAN+rVV10", "starting_structure": "a calculated one from the Alexandria database"}, "ground_state": {"method": "r²SCAN+rVV10", "program": "dft", "energy_above_hull_meV_per_atom": 85, "magnetic_order": "none"}, "notes_on_the_results": {"notes": ["The remaining notes are on the crystal's structure and ground state.", "Another structure of this formula, a measured one (COD 2107064) in space group Pnma, lies 65 meV per atom below the crystal.", "At its size, the gap in r²SCAN+rVV10 is typically 20 to 40% too narrow, by our tests, and can be under half the real one."]}, "run_times": {"this_property": ["r²SCAN+rVV10 single point with band energies, 7 runs (4 atoms, 324 k-points): from 6 s (bands at 1 k-point) to 14 s (bands at 320 k-points) on 4 vCPUs (AMD EPYC), summing to 66 s.", "BoltzTraP2, band interpolation and Boltzmann transport (4 atoms, 3 bands, 561 irreducible k-points): 47 s on 4 vCPUs (AMD EPYC).", "Together these used 7.5 vCPU-minutes."]}}